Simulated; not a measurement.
{"formula": "Li2Fe(HPO4)(PO4)", "space_group": "P2_1", "property": "altermagnetism and spin splitting", "method": {"name": "r²SCAN+U (U = 2.5 eV on Fe)", "program": "dft", "known_error": "Its classing of a given order agreed with a second analysis for all 137 antiferromagnets in our tests, and r²SCAN overstated the largest splitting by 40% in the one metal that we set against photoemission (Yang et al., arXiv:2405.12575)."}, "notes": ["The remaining notes are on the crystal's structure and ground state.", "In our tests on oxides, the gap in r²SCAN with a U missed measured ones by 0.5 eV on average, and was about as often too wide as too narrow.", "r²SCAN+U can choose the wrong magnetic order, or give one to a crystal that really has none."], "values": {"is_altermagnet": true, "largest_spin_moment_within_a_sphere_μB": 4.05, "wave_type": "d", "mean_splitting_in_the_top_1_eV_of_filled_states_eV": 0.015, "mean_splitting_in_the_bottom_1_eV_of_empty_states_eV": 0.004, "largest_splitting_in_those_filled_states_eV": 0.118, "is_clearly_below_other_sorts_of_order": true, "best_other_order_less_best_altermagnet_meV_per_magnetic_atom": 2.5}, "structure": {"cell": {"a": 4.824, "b": 8, "c": 7.506, "beta": 104.22}, "sites": [["Li", "2a", 0.1299, 0, 0.0914], ["Li", "2a", 0.3542, 0.2644, 0.4101], ["Fe", "2a", 0.2481, 0.6322, 0.2549], ["H", "2a", 0.2822, 0.6473, 0.7641], ["P", "2a", 0.1188, 0.98, 0.4821], ["P", "2a", 0.3833, 0.2893, 0.0113], ["O", "2a", 0.0005, 0.5738, 0.6981], ["O", "2a", 0.1048, 0.4557, 0.4046], ["O", "2a", 0.1391, 0.1766, 0.91], ["O", "2a", 0.2364, 0.8094, 0.4403], ["O", "2a", 0.2662, 0.4554, 0.0614], ["O", "2a", 0.3659, 0.0873, 0.5945], ["O", "2a", 0.39, 0.8113, 0.0971], ["O", "2a", 0.4885, 0.6966, 0.8012]], "relaxed_in": "r²SCAN+U (U = 2.5 eV on Fe)", "starting_structure": "a calculated one from the Materials Project"}, "ground_state": {"method": "r²SCAN+U", "program": "dft", "energy_above_hull_meV_per_atom": 0, "magnetic_order": "antiferromagnetic"}, "notes_on_the_results": {"notes": ["In the calculated order, spins are parallel out to 4.82 Å, and opposed in all of the Fe–Fe pairs at 5.57 Å and in all at 5.65 Å. The real crystal's pattern can be another.", "It is an altermagnet, of d-wave type. No translation or inversion takes one spin's atoms to the other's, but a twofold screw rotation does. So the two spins' bands are split, with a sign that changes across two surfaces through Γ. Of the orders that were searched, the best that isn't an altermagnet lies 2.5 meV per Fe higher. That compares the best order of each sort on the structure and k-points of the search's rougher runs, and so leaves out what each gains by relaxing. An order that alternates from cell to cell is no altermagnet. For each of the 7 distinct ways to double the cell, the one that is most like this order was also run, with no atom moved from this order's own relaxed structure. The lowest of those, which alternates across the (001) planes, lies 3.4 meV per Fe higher. The energy that is given for the best other order counts the lowest of the doubled cells too.", "The splittings leave out spin–orbit coupling, and are between each band and the same band of the other spin at its k-point. A mean splitting is over a mesh of 251 k-points that is skewed to keep off the planes where symmetry allows no splitting. The largest splitting found in the top 1 eV of the filled states is 0.12 eV, between −0.28 and −0.17 eV from the valence top, at a point near k = (0.34, 0.25, −0.57). Bands are paired in order of energy, which understates a splitting where they cross. Here k is in the reciprocal axes of the conventional cell."]}, "run_times": {"this_property": ["r²SCAN+U single point with band energies (28 atoms, 144 k-points, bands at 125 k-points, spin-polarised): 69 s on 16 vCPUs (AMD EPYC).", "r²SCAN+U single point, 8 runs (spin-polarised): from 22 s to 41 s (both of those: 56 atoms, 48 k-points) on 16 vCPUs, summing to 4.2 min.", "Together these used 86 vCPU-minutes."]}}